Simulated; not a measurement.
{"formula": "Ni2CoGe", "space_group": "I4/mmm", "property": "magnetocrystalline anisotropy and orbital moments", "method": {"name": "r²SCAN with spin–orbit coupling, in the projected form, by second variation, summed by tetrahedra", "program": "dft", "known_error": "On 20 ferromagnetic metals in our tests, given their measured structures and orders, it had the measured easy direction for 16 and the anisotropy constant within a factor of two for 10, but another order can reverse its sign. r²SCAN has no unique form for spins that can tilt. On 60 random magnets with small cells, in the DFT code but with smearing, older PAW data and coarser k-meshes, the spin–orbit part in its multicollinear form, which we trust less, differed from the projected form's by a median of 21%, and had the other sign for 6. In the projected form, second variation came within 10% of self-consistent runs for 56 of the 58 of those that had both."}, "notes": ["The anisotropy field is 2K/M, the magnetic hardness is √(K/μ₀M²), and the bound on the energy product is for a coercivity as large as that field.", "The anisotropy is for 0 K, and includes the dipolar energy. We haven't tested the orbital moments against measurements.", "An element's sites are numbered as they come in the structure.", "The remaining notes are on the crystal's structure and ground state.", "r²SCAN puts the magnetic metals Cr, Fe and Co too low in energy beside many of their compounds, so one that has been made can seem unstable, most of all where that element is among its competing phases.", "r²SCAN can give a metal moments that are too large, or that the real one lacks, and can choose the wrong order."], "caution": "The crystal's structure or ground state is in some doubt; see the notes after the results.", "structure": {"cell": {"a": 3.525, "c": 14.462}, "sites": [["Ni", "4c", 0, 0.5, 0], ["Ni", "4e", 0, 0, 0.1243], ["Co", "4d", 0, 0.5, 0.25], ["Ge", "4e", 0, 0, 0.3788]], "relaxed_in": "r²SCAN", "starting_structure": "a calculated one from the Alexandria database"}, "values": {"anisotropy_constant_MJ_per_m3": 0.21, "anisotropy_energy_meV_per_magnetic_atom": 0.059, "easy_axis": "c", "direction_is_clear_of_the_k_point_error": true, "anisotropy_field_T": 1.0, "magnetic_hardness_parameter": 0.98, "bound_on_the_energy_product_kJ_per_m3": 55, "spin_magnetisation_T": 0.52, "orbital_moments_μB": {"spins along c": {"Ni1": 0.002, "Ni2": 0.019, "Co": 0.077}, "spins along a": {"Ni1": -0.002, "Ni2": 0.031, "Co": 0.068}}}, "ground_state": {"method": "r²SCAN", "program": "dft", "energy_above_hull_meV_per_atom": 75, "magnetic_order": "ferromagnetic", "kind_of_order_is_decided_in_this_method": false}, "notes_on_the_results": {"notes": ["Spin–orbit coupling is added to the collinear state by second variation. In r²SCAN the spin moments within atomic spheres are Ni2 0.44, Co 1.76 μB. The magnetic atoms are taken to be those of Co.", "The easy axis is c. Spins at right angles to it, along a, cost 0.059 meV per magnetic atom more, so K = 0.209 MJ/m³, to within about 0.020 from the k-points and how they are summed.", "In meV per magnetic atom, the energy along a less that along c is made of +0.102 from spin–orbit coupling in second variation with smearing, −0.004 from removing the smearing and −0.040 from the dipolar fields between the atoms (without a sample's shape). Half the change in each element's spin–orbit energy is Ni +0.038, Co +0.072, Ge −0.003. That splits what two elements cause together equally between them, and would add up to the first part if second order were exact.", "Orbital moments are means over a site's atoms, projected on orthogonalised (Löwdin) atomic orbitals, in second variation, and positive where parallel to the atom's spin.", "The dipolar part is summed over the spin density of the run without spin–orbit coupling. It leaves out each atom's field on itself, taking an atom to be all the points that lie nearest to it.", "In its projected form, r²SCAN sees the spin density only along the direction that is being tested, so a tilt of the spins away from that direction has no exchange field.", "The finest k-mesh has 4,096 points. The directions' energies are summed on it by tetrahedra, which have no smearing but converge more slowly with the k-mesh. The density, the spin and orbital moments and the elements' shares have a Gaussian smearing of 0.1 eV. The PAW data and the cutoff, of 561 eV, are the defaults of the DFT code.", "The remaining notes are on the crystal's structure and ground state.", "Another structure of this formula, one from Alexandria in space group P4/mmm, lies 6 meV per atom below the crystal.", "The magnetic order is undecided, since the lowest states are too close to rank with confidence."]}, "run_times": {"this_property": ["r²SCAN single point (8 atoms, 512 k-points, spin-polarised): 30 s on 4 vCPUs (Intel Xeon).", "NumPy and SciPy, dipolar sum over the spin density: 4 s on 4 vCPUs (Intel Xeon).", "r²SCAN single point with force-theorem magnetic anisotropy, continued from the converged state, 2 runs (8 atoms, 512 k-points, spin-polarised): 66 s and 3.1 min (4,096-point k-mesh for the non-self-consistent bands) on 4 vCPUs (Intel Xeon).", "Together these used 19 vCPU-minutes."]}}